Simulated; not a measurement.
{"formula": "Rb3GeCl7", "space_group": "P4/mbm", "property": "refractive index and optical absorption", "method": {"name": "r²SCAN+rVV10 by independent particles, moved to HSE06's gap, without excitons, local fields, phonons or spin–orbit coupling", "program": "dft", "known_error": "In our tests on 54 crystals with direct gaps over 1.2 eV, it missed the refractive index measured below the gap by 3% on average, while Abbe numbers were about a quarter too high, and absorption near the edge was often only half the measured."}, "notes": ["The onsets share the error of HSE06's gap. In our tests on 31 oxides and halides of Zn, Cd, Ga, In, Ge, Sn or Sb, HSE06's gap was nearly always narrower than the measured one, by 0.55 eV on average.", "The remaining notes are on the crystal's structure and ground state.", "The gap of a halide in r²SCAN+rVV10 is typically 25 to 35% too narrow, by our tests."], "values": {"refractive_index_at_long_wavelengths": 1.71, "electronic_permittivity": 2.93, "refractive_index_at_589_nm": 1.74, "birefringence_at_long_wavelengths": 0.003, "birefringence_at_589_nm": 0.003, "abbe_number": 31, "onset_of_direct_absorption_at_1_per_μm_eV": 3.61, "onset_above_band_gap_eV": 0.12, "onset_of_direct_absorption_at_10_per_μm_eV": 4.52, "direct_absorption_at_589_nm_per_μm": 0, "efficiency_of_an_ideal_solar_cell_0.5_μm_thick_by_direct_absorption_percent": 0.8}, "structure": {"cell": {"a": 9.59, "c": 6.857}, "sites": [["Rb", "2a", 0, 0, 0], ["Rb", "4h", 0.1768, 0.6768, 0.5], ["Ge", "2d", 0, 0.5, 0], ["Cl", "2b", 0, 0, 0.5], ["Cl", "4g", 0.1676, 0.6676, 0], ["Cl", "8k", 0.3809, 0.8809, 0.2406]], "relaxed_in": "r²SCAN+rVV10", "starting_structure": "a calculated one from the Open Quantum Materials Database"}, "ground_state": {"method": "r²SCAN+rVV10", "program": "dft", "energy_above_hull_meV_per_atom": 46, "magnetic_order": "none"}, "notes_on_the_results": {"notes": ["Every transition is moved up by 0.90 eV, which makes the least direct gap 3.50 eV, as in HSE06. That is also its band gap, to within 0.02 eV.", "The transition across r²SCAN+rVV10's least direct gap, at Γ, is weak: its Kane energy 2|p|²/m is 0.02 eV, as a mean over polarisations (0.03 across c and 0.00 along c). That is summed over the 3 transitions within about 0.03 eV of the lowest. The first transition at that point whose mean Kane energy is 1 eV or more lies 0.85 eV higher.", "Some polarisation reaches 1 per μm at 3.60 eV, and at 3.78 eV all of them do, a spread of 0.18 eV. By axis, it is first reached at 3.60 eV across c and 3.78 eV along c.", "Up to 11 eV, the mean ε₂, smoothed by 0.1 eV, has peaks of 1.4 at 4.7 eV, 0.22 at 6.2 eV, 4.9 at 7.8 eV and 4.5 at 9.5 eV."]}, "run_times": {"this_property": ["HSE06 single point (22 atoms, 16 k-points): 15 s on 32 vCPUs (Intel Xeon).", "r²SCAN+rVV10 single point with independent-particle optics (22 atoms, 24 k-points, 12-point k-mesh for the optics, 202 bands, k·p interpolation between the k-points): 2.4 min on 4 vCPUs (Intel Xeon).", "r²SCAN+rVV10 single point with independent-particle optics (22 atoms, 24 k-points, 1 k-point for the optics, 47 empty bands): 71 s on 4 vCPUs (Intel Xeon).", "Together these used 22 vCPU-minutes."]}}